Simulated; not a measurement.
{"formula": "ZrRu2Si2", "space_group": "I4/mmm", "property": "Mössbauer parameters", "of": {"nucleus": "99Ru"}, "method": {"name": "r²SCAN", "program": "dft", "known_error": "In our tests its isomer shifts missed 11 measured ones by 0.06 mm/s on average, of a range of 1.9."}, "notes": ["The parameters are for atoms at rest. Velocities are for the γ ray of 89.4 keV. The coupling is eQVzz, for the excited level's tabulated quadrupole moment Q of +231 mb (Stone, IAEA, INDC(NDS)-0833, 2021).", "The isomer shift is against Ru metal, from the density at the nucleus by a straight line that is fitted to the measured shifts of 11 sites. Four of those are complex ions, which we calculated in salts of our own choice. We haven't compared this nucleus's calculated couplings with measured ones."], "values": {"sites": {"Ru": {"isomer_shift_mm_per_s": -0.25, "quadrupole_coupling_mm_per_s": 0.44, "Vzz_1e21_V_per_m2": 5.66, "asymmetry": 0, "Vzz_axis": "along c"}}}, "structure": {"cell": {"a": 4.078, "c": 9.329}, "sites": [["Zr", "2a", 0, 0, 0], ["Ru", "4d", 0, 0.5, 0.25], ["Si", "4e", 0, 0, 0.3732]], "relaxed_in": "r²SCAN", "starting_structure": "a calculated one from the Open Quantum Materials Database"}, "ground_state": {"method": "r²SCAN", "program": "dft", "energy_above_hull_meV_per_atom": 26, "magnetic_order": "none"}, "notes_on_the_results": {"notes": ["By Löwdin's projections, Ru's d orbitals hold 7.56 electrons, and dxy + dx²−y² − (dxz + dyz)/2 − dz² is −0.10, with z along the axis of Vzz. These counts move charge from anions to cations, so they compare only between sites with like neighbours, and to about 0.03 electron. A positive imbalance makes Vzz more positive, but uneven p orbitals, which aren't counted, often outweigh it."]}, "run_times": {"this_property": ["r²SCAN single point with electric field gradients, 2 runs (5 atoms): 14 s (3,087 k-points) and 20 s (4,800 k-points) on 4 vCPUs (AMD EPYC).", "r²SCAN single point (5 atoms, 1,152 k-points): 9 s on 4 vCPUs (AMD EPYC).", "Together these used 2.9 vCPU-minutes."]}}